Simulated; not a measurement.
{"formula": "Hf2Mn", "space_group": "Fd-3m", "property": "Bader charges", "method": {"name": "r²SCAN, with Bader's analysis of the density", "program": "our DFT code", "known_error": "In our tests on over 100 crystals, our DFT code's and VASP's mean charges of an element differed by 0.01 e in the median, and by about 0.3 e at most, in perchlorates, where our DFT code's match a calculation with all the electrons."}, "notes": ["Sites are numbered by element in the order of the structure's list, and are given only where an element's atoms differ by 0.05 e or more.", "A Bader charge is not an oxidation state: in a salt it's usually smaller, and in an alloy it also counts how the atoms share the space.", "Our own script averages the atoms' charges, and gives any maximum of the density on a bond between two like atoms of a non-metal or metalloid to those atoms.", "Electrons between the atoms, as in an electride, count as an atom's unless the density has a maximum there.", "The values leave out spin–orbit coupling.", "The remaining notes are on the crystal's structure and ground state.", "r²SCAN can give a metal moments that are too large, or that the real one lacks, and can choose the wrong order.", "r²SCAN's large moments on Mn made several metals' volumes over 5% too large in our tests."], "caution": "The crystal's structure or ground state is in some doubt; see the notes after the results.", "structure": {"origin_choice": 2, "cell": {"a": 12.25}, "sites": [["Hf", "16c", 0, 0, 0], ["Hf", "48f", 0.4363, 0.125, 0.125], ["Mn", "32e", 0.2113, 0.2113, 0.2113]], "relaxed_in": "r²SCAN", "starting_structure": "a calculated one from the Materials Project"}, "values": {"mean_charges_e": {"Hf": 0.69, "Mn": -1.38}, "charges_of_unlike_sites_e": {"Hf1": 0.62, "Hf2": 0.72}, "mean_basin_volumes_Å3": {"Hf": 18.7, "Mn": 20.1}}, "ground_state": {"method": "r²SCAN", "program": "our DFT code", "energy_above_hull_meV_per_atom": 37, "magnetic_order": "antiferromagnetic"}, "notes_on_the_results": {"notes": ["The remaining notes are on the crystal's structure and ground state.", "Learned potentials relaxed some other structures of this formula and put them higher, and DFT didn't calculate them, so one may still be lower.", "In its magnetic order, a distortion strains the crystal by up to 0.4% and shifts atoms by up to 0.03 Å, which is averaged out in the structure that is given."]}, "run_times": {"this_property": ["Our DFT code, r²SCAN single point with Bader charges (24 atoms, 192 k-points, spin-polarised): 5.5 min on 16 vCPUs (AMD EPYC)."]}}